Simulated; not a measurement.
{"material": "amorphous SiO₂/largely crystalline HfO₂ with an oxide layer of 75% Nd and 25% Sr", "family": "dipole layers between amorphous silica and largely crystalline hafnia", "design": {"dopant": "Nd", "codopant": "Sr", "share": 25}, "added_cations_1e14_per_cm2": {"Nd": 5.44, "Sr": 1.81}, "method": "Learned potentials made this structure. NEP89 quenched the two films, and PET-MAD relaxed them, and then, with every mass set to 25 u, melted the middle of the stack at 5000 K, held it at 3200 K for 4.5 ps, cooled it to 1400 K in 9 ps and then to 100 K, and relaxed it. r²SCAN in our DFT code at 500 eV (PAW, Γ point, dipole correction) then relaxed it for up to 12 steps, towards 0.12 eV/Å. Atoms tagged 0 stayed where the potentials put them, and those tagged 2 moved as one body. The undoped stacks' and crystalline oxides' values were calculated beforehand in our DFT code, with the same PAW files. A threshold shift is the vacuum step of a blank, which is the same stack with a layer of HfO₂, less this stack's. The learned potential is poor for open 4f shells, so it melted La in place of Nd, and only the DFT relaxation tells the two apart. There Nd is trivalent, with its 4f electrons held in the core, so their levels are left out of the gap.", "check_against_measurements": "This method missed its check: for six elements, differences between mean shifts were 0.32 V off, where 0.25 was allowed and predicting no change gives 0.44. That supports a large change's direction, and not its size. The other quantities are unchecked. No measured shift was compared for Nd. Measured with Sr alone, in other stacks: the most negative of five caps of unknown dose (Kirsch et al., Applied Physics Letters, 2008), whose shifts were 0.25 to 0.6 V in size (Sivasubramani et al., VLSI Symposium 2007).", "limits": "There is no silicon channel, gate metal or fixed charge, and the layer was put at the interface by hand. The potentials have no explicit long-range electrostatics. PET-MAD's energies favour large dipoles more than r²SCAN's do, so it probably exaggerates differences between layers. The slab's free faces can set its gap. The melt's height is fixed by an assumed volume for each oxide, which the added thickness mostly repeats.", "note": "This is one small glass. Its step scatters from glass to glass by 0.6 to 1.2 V, depending on the layer, so only the mean of many is a prediction. A state's shares are as our DFT code divides it among the atoms, and another division would give other shares.", "caution": "Some of these results are doubtful; see the notes after them.", "zero_of_the_shifts": "The blank only adds HfO₂ to HfO₂, which should shift nothing, yet its vacuum step lies 0.26 ± 0.05 V from that of the stack with no layer, for an unknown cause. So the zero of these shifts is unsure by about that much, and those from the blank were mostly more negative than the measured ones.", "threshold_shift_of_all_cells_V": {"mean": -0.916, "standard_error": 0.079, "cells": 127, "mean_from_the_stack_with_no_layer": -0.652}, "r2SCAN": {"vacuum_step_hafnia_less_silica_eV": 0.892, "slab_gap_eV": 2.811, "highest_filled_state_shares": {"O": 0.91, "Si": 0.0, "Hf": 0.01, "Nd": 0.05, "Sr": 0.02}, "lowest_empty_state_shares": {"O": 0.7, "Si": 0.27, "Hf": 0.0, "Nd": 0.01, "Sr": 0.02}, "threshold_shift_V": -2.463, "largest_force_left_eV_per_angstrom": 0.693, "dopants": {"Nd": {"effective_coordination_number": 5.32, "oxygen_bond_angstrom": 2.388, "share_of_its_oxygens_on_Si": 0.36, "share_of_its_oxygens_on_Hf": 0.56}, "Sr": {"effective_coordination_number": 4.31, "oxygen_bond_angstrom": 2.421, "share_of_its_oxygens_on_Si": 0.7, "share_of_its_oxygens_on_Hf": 0.2}}, "Si_O_Si_bridges": 43, "oxygens_on_one_Si": 10, "O_O_bonds": 0}, "structure_from_the_learned_potentials": {"cell_angstrom": [10.5, 10.5, 29.0], "elements": "O Si Si O O Si Si O O Si O O O O O O Si Si O O O O O Si O O O O O Si O O Si Si Si O O O O O Si O Si O O Si O Si O O O O O O Si Si Si O Si O Si O O O O O Si Si Si O O O O O O O Hf O O Hf Hf O Hf O Hf O O Hf O O O Hf O O Hf O Hf O O Hf O O O O Hf O O O Hf Hf O O O Hf O Hf O Hf O O O Hf O Hf O Hf O O O Hf O O Hf O O Hf O Hf O O O Hf O O Nd O O O Nd O Nd O O Sr Nd O Nd Nd O Sr O O O", "tags": "0111011010010010000011001111000001011000110100110100011000110100110110001221211212112121121222211112112222122112222121112112211212111221221121221111111111111111111", "positions_angstrom": [[3.617, 1.126, 7.199], [0.913, 0.302, 11.061], [7.988, 0.855, 11.66], [8.102, 1.01, 10.044], [2.63, 7.328, 5.372], [6.765, 5.629, 11.632], [2.703, 2.424, 11.423], [6.095, 4.151, 5.609], [6.989, 6.561, 12.869], [1.507, 3.139, 5.995], [9.418, 0.23, 5.826], [1.968, 7.774, 9.946], [2.141, 4.634, 5.756], [0.182, 6.115, 5.818], [5.927, 2.787, 9.961], [10.441, 2.784, 5.663], [6.279, 2.517, 5.8], [1.749, 6.162, 6.148], [7.219, 9.412, 6.678], [8.988, 1.961, 7.749], [2.331, 10.117, 10.692], [0.002, 9.685, 11.722], [2.459, 2.173, 5.098], [8.832, 9.543, 6.779], [6.554, 1.462, 12.133], [2.766, 2.072, 9.801], [9.15, 7.698, 10.734], [4.329, 8.501, 10.785], [9.32, 8.074, 6.383], [2.61, 7.685, 8.468], [4.846, 8.746, 6.139], [6.202, 2.205, 7.398], [6.778, 5.261, 6.6], [9.237, 8.673, 12.053], [9.443, 6.507, 6.754], [0.178, 1.05, 9.798], [9.07, 1.719, 12.471], [1.699, 2.822, 7.59], [9.465, 6.393, 8.386], [7.808, 2.2, 5.348], [6.924, 4.562, 16.421], [5.701, 6.262, 10.54], [3.26, 8.761, 5.916], [0.092, 5.374, 10.577], [5.09, 1.649, 5.083], [9.194, 1.832, 6.124], [2.133, 3.878, 11.717], [2.738, 8.624, 11.209], [9.324, 9.931, 8.277], [8.079, 5.323, 10.669], [3.969, 6.852, 8.782], [2.619, 8.9, 7.393], [6.53, 4.688, 8.1], [10.423, 10.373, 14.716], [5.714, 2.711, 11.567], [3.077, 2.262, 8.226], [6.088, 8.315, 7.045], [6.265, 6.781, 6.555], [9.336, 6.22, 10.058], [1.472, 1.51, 12.052], [3.602, 1.123, 5.568], [4.2, 2.29, 11.992], [8.343, 5.433, 6.255], [1.749, 6.509, 7.756], [7.997, 9.777, 12.079], [9.389, 7.982, 13.479], [5.746, 3.326, 8.477], [9.283, 0.895, 8.965], [5.112, 7.526, 9.775], [5.972, 8.356, 8.678], [3.092, 10.142, 5.065], [4.138, 3.494, 8.326], [4.256, 4.164, 18.073], [0.327, 7.887, 21.911], [0.375, 9.639, 23.866], [6.675, 0.781, 18.01], [1.741, 9.637, 22.391], [4.108, 9.63, 20.022], [7.086, 4.547, 18.164], [6.99, 2.63, 22.41], [0.421, 7.739, 19.841], [5.579, 0.885, 21.921], [8.039, 2.381, 18.266], [4.032, 0.854, 18.207], [9.582, 4.381, 23.502], [8.417, 9.23, 16.423], [8.434, 9.634, 23.931], [0.264, 4.481, 19.74], [9.093, 0.537, 18.824], [8.101, 4.38, 22.123], [1.391, 4.11, 17.933], [6.99, 6.131, 22.409], [3.177, 9.635, 23.925], [8.436, 6.134, 23.931], [1.741, 2.636, 22.388], [2.405, 9.855, 16.234], [5.237, 7.942, 19.7], [6.409, 9.826, 14.816], [1.437, 0.997, 18.249], [6.993, 9.632, 22.405], [1.206, 9.679, 20.195], [6.716, 9.644, 20.188], [5.62, 2.63, 23.882], [5.574, 4.38, 21.923], [1.74, 6.137, 22.391], [2.856, 7.887, 22.107], [1.59, 6.072, 20.185], [8.105, 7.882, 22.118], [9.58, 7.883, 23.501], [5.408, 4.352, 19.725], [6.764, 6.033, 20.338], [5.576, 7.876, 21.922], [8.435, 2.63, 23.935], [9.582, 0.884, 23.5], [5.621, 6.129, 23.882], [2.721, 9.63, 18.238], [0.325, 4.386, 21.91], [5.341, 0.845, 19.782], [9.538, 6.103, 20.402], [9.192, 8.169, 18.975], [0.377, 2.636, 23.867], [2.928, 2.654, 18.384], [4.254, 2.621, 20.051], [4.323, 4.384, 23.503], [5.62, 9.633, 23.872], [10.334, 4.655, 16.3], [1.5, 7.972, 18.186], [2.858, 0.885, 22.105], [6.784, 2.583, 20.078], [4.323, 7.883, 23.503], [4.337, 6.144, 19.702], [0.962, 6.207, 15.833], [0.223, 1.113, 19.817], [2.854, 4.389, 22.107], [0.376, 6.134, 23.868], [7.844, 9.517, 18.276], [0.329, 0.89, 21.909], [4.325, 0.883, 23.502], [9.499, 2.863, 19.673], [1.525, 2.724, 20.233], [8.107, 0.883, 22.115], [8.168, 6.326, 18.964], [3.178, 2.636, 23.918], [3.178, 6.137, 23.923], [3.026, 6.13, 17.643], [8.375, 5.187, 15.845], [9.681, 5.266, 18.136], [3.006, 2.419, 16.355], [10.318, 3.708, 12.496], [2.348, 8.188, 12.658], [1.026, 8.39, 14.753], [6.758, 7.729, 18.264], [6.808, 2.933, 16.263], [2.244, 5.075, 9.762], [7.11, 7.576, 14.98], [4.147, 8.196, 17.925], [8.255, 0.524, 14.931], [1.053, 1.46, 15.889], [5.868, 5.677, 15.956], [4.942, 1.036, 16.002], [0.263, 3.565, 14.589], [9.472, 2.553, 16.839], [6.185, 4.152, 12.106]]}, "structure_after_r2SCAN": {"cell_angstrom": [10.5, 10.5, 29.0], "elements": "O Si Si O O Si Si O O Si O O O O O O Si Si O O O O O Si O O O O O Si O O Si Si Si O O O O O Si O Si O O Si O Si O O O O O O Si Si Si O Si O Si O O O O O Si Si Si O O O O O O O Hf O O Hf Hf O Hf O Hf O O Hf O O O Hf O O Hf O Hf O O Hf O O O O Hf O O O Hf Hf O O O Hf O Hf O Hf O O O Hf O Hf O Hf O O O Hf O O Hf O O Hf O Hf O O O Hf O O Nd O O O Nd O Nd O O Sr Nd O Nd Nd O Sr O O O", "tags": "0111011010010010000011001111000001011000110100110100011000110100110110001221211212112121121222211112112222122112222121112112211212111221221121221111111111111111111", "positions_angstrom": [[3.617, 1.126, 7.199], [1.0, 0.322, 10.955], [8.091, 0.852, 11.674], [8.19, 1.053, 10.061], [2.63, 7.328, 5.372], [6.813, 5.62, 11.577], [2.772, 2.436, 11.397], [6.095, 4.151, 5.609], [7.149, 6.621, 12.721], [1.507, 3.139, 5.995], [9.418, 0.23, 5.826], [1.966, 7.807, 9.926], [2.141, 4.634, 5.756], [0.182, 6.115, 5.818], [5.953, 2.774, 9.95], [10.441, 2.784, 5.663], [6.279, 2.517, 5.8], [1.749, 6.162, 6.148], [7.219, 9.412, 6.678], [8.988, 1.961, 7.749], [2.439, 10.132, 10.688], [0.06, 9.66, 11.43], [2.459, 2.173, 5.098], [8.832, 9.543, 6.779], [6.648, 1.471, 12.138], [2.832, 2.036, 9.786], [9.149, 7.663, 10.639], [4.373, 8.496, 10.772], [9.32, 8.074, 6.383], [2.61, 7.685, 8.468], [4.846, 8.746, 6.139], [6.202, 2.205, 7.398], [6.778, 5.261, 6.6], [9.369, 8.648, 11.922], [9.443, 6.507, 6.754], [0.287, 1.078, 9.667], [9.224, 1.698, 12.444], [1.699, 2.822, 7.59], [9.465, 6.393, 8.386], [7.808, 2.2, 5.348], [7.876, 4.221, 15.722], [5.694, 6.22, 10.51], [3.26, 8.761, 5.916], [0.08, 5.301, 10.589], [5.09, 1.649, 5.083], [9.194, 1.832, 6.124], [2.217, 3.894, 11.656], [2.783, 8.618, 11.183], [9.324, 9.931, 8.277], [8.062, 5.272, 10.555], [3.969, 6.852, 8.782], [2.619, 8.9, 7.393], [6.53, 4.688, 8.1], [11.202, 10.372, 14.165], [5.78, 2.708, 11.564], [3.077, 2.262, 8.226], [6.088, 8.315, 7.045], [6.265, 6.781, 6.555], [9.341, 6.169, 10.045], [1.504, 1.545, 11.936], [3.602, 1.123, 5.568], [4.264, 2.259, 11.977], [8.343, 5.433, 6.255], [1.749, 6.509, 7.756], [8.139, 9.768, 12.032], [9.706, 7.904, 13.281], [5.746, 3.326, 8.477], [9.334, 0.901, 8.957], [5.131, 7.503, 9.772], [5.972, 8.356, 8.678], [3.092, 10.142, 5.065], [4.138, 3.494, 8.326], [5.225, 3.952, 17.53], [1.51, 7.6, 21.292], [1.559, 9.351, 23.247], [7.899, 0.636, 17.476], [2.925, 9.349, 21.772], [5.255, 9.384, 19.383], [7.994, 4.048, 17.465], [8.174, 2.343, 21.791], [1.533, 7.465, 19.23], [6.762, 0.598, 21.302], [9.253, 2.177, 17.963], [5.152, 0.581, 17.516], [10.765, 4.094, 22.883], [9.739, 8.943, 15.935], [9.617, 9.347, 23.313], [1.377, 4.151, 19.181], [10.237, 0.174, 18.444], [9.285, 4.093, 21.504], [2.383, 3.848, 17.34], [8.174, 5.844, 21.79], [4.36, 9.348, 23.307], [9.619, 5.847, 23.312], [2.924, 2.348, 21.77], [3.218, 9.609, 15.651], [6.36, 7.7, 19.059], [7.333, 9.66, 14.81], [2.538, 0.741, 17.628], [8.177, 9.345, 21.786], [2.42, 9.381, 19.565], [7.843, 9.322, 19.555], [6.804, 2.343, 23.263], [6.758, 4.092, 21.304], [2.923, 5.85, 21.772], [4.04, 7.6, 21.488], [2.732, 5.786, 19.483], [9.288, 7.595, 21.499], [10.764, 7.596, 22.882], [6.495, 4.073, 19.108], [7.932, 5.718, 19.682], [6.759, 7.588, 21.304], [9.618, 2.342, 23.316], [10.766, 0.596, 22.881], [6.804, 5.841, 23.263], [3.791, 9.38, 17.582], [1.508, 4.098, 21.291], [6.47, 0.566, 19.14], [10.716, 5.816, 19.691], [10.271, 7.837, 18.392], [1.561, 2.349, 23.248], [4.018, 2.365, 17.761], [5.417, 2.309, 19.393], [5.507, 4.097, 22.885], [6.803, 9.345, 23.254], [11.366, 4.365, 15.862], [2.52, 7.74, 17.529], [4.042, 0.597, 21.486], [7.93, 2.342, 19.598], [5.507, 7.596, 22.885], [5.479, 5.898, 19.137], [1.77, 6.012, 15.486], [1.421, 0.768, 19.257], [4.038, 4.101, 21.489], [1.56, 5.847, 23.249], [8.985, 9.275, 17.721], [1.513, 0.603, 21.291], [5.508, 0.596, 22.883], [10.698, 2.467, 19.332], [2.721, 2.446, 19.61], [9.29, 0.595, 21.496], [9.264, 6.009, 18.318], [4.361, 2.348, 23.299], [4.361, 5.85, 23.304], [4.032, 5.881, 17.188], [9.392, 4.806, 15.183], [10.43, 4.452, 17.674], [3.98, 2.259, 15.752], [10.451, 3.681, 12.54], [2.402, 8.073, 12.584], [1.396, 8.287, 14.739], [7.871, 7.461, 17.565], [7.683, 2.71, 15.165], [2.262, 5.13, 9.795], [7.9, 7.51, 14.78], [5.192, 7.902, 17.311], [9.154, 0.554, 14.769], [2.02, 1.224, 15.362], [6.858, 5.437, 15.496], [5.851, 0.972, 15.192], [1.221, 3.266, 14.244], [10.392, 1.988, 16.309], [6.204, 4.167, 12.086]]}, "notes_on_the_results": {"known_limit": "Where our DFT code holds a lanthanide's 4f shell in the core, it uses pslibrary's PAW files with an added f projector. That projector was set by agreement with VASP, so a repeat in VASP isn't wholly independent. "}, "run_times": ["melt and quench of 2 cells with the learned potential PET-MAD, 64 runs (163 atoms): 2,033 to 6,012 s each on 4 vCPUs (AMD EPYC, Intel Xeon).", "r²SCAN relaxation in our DFT code, 127 runs (163 atoms): 137 to 803 s each on 16 vCPUs (AMD EPYC, Intel Xeon).", "HSE06 single point in our DFT code, 4 runs (163 atoms): 498 to 912 s each on 16 vCPUs (AMD EPYC, Intel Xeon)."]}